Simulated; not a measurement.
{"formula": "Ga2S3", "space_group": "Imm2", "property": "point defect", "of": {"defect": "O on S's site", "site": ["S", "2a", 0, 0, 0.2434]}, "method": {"name": "r²SCAN supercell at one k-point, searched from several starting structures in PBEsol, corrected for its size, and set against HSE06's band edges", "program": "VASP 6.6.1, with our DFT code for the band edges and the permittivity, and pydefect 0.10.1 for the correction", "known_error": "This sort of defect wasn't checked systematically, but donors' levels deeper than 0.1 eV were 0.4 eV from measured ones on average, and anion vacancies' 0.6 eV, and localised holes were up to 0.8 eV too deep; formation energies were 0.5 eV off for Schottky and Frenkel pairs, nearly all in halides, and a like calculation of neutral oxygen vacancies was 0.8 eV off."}, "notes": ["O₂ is taken as no richer than at 1000 K and 1 bar, and all else is at 0 K.", "The remaining notes are on the crystal's structure and ground state.", "The gap in r²SCAN is typically 20 to 30% too narrow, by our tests."], "caution": "Some of these results are doubtful; see the notes after them.", "values": {"host_band_gap_eV": 2.58, "stable_charges": [1, 0, -2], "transition_levels": [{"charges": "+1/0", "above_valence_band_eV": 0.2, "below_conduction_band_eV": 2.39, "kind": "hole localised at the defect"}, {"charges": "0/-2", "above_valence_band_eV": 2.56, "below_conduction_band_eV": 0.03}], "formation_energy_with_fermi_level_at_valence_band_top_eV": {"+1": 0.3, "0": 0.49, "-1": 3.44, "-2": 5.6}, "formation_energy_with_fermi_level_in_mid_gap_eV": 0.49, "growth_for_these_energies": {"favours_the_defect": "most", "chemical_potentials_from_elements_at_0_K_eV": {"O": -3.07, "S": -0.94}, "in_equilibrium_with": ["solid Ga₂O₃ from the Materials Project"]}, "unpaired_electrons": {"+1": 1, "0": 0, "-2": 0}, "capture_of_a_carrier": {"charge_before": -2, "captures": "hole", "zero_phonon_line_eV": 2.16, "relaxation_energy_eV": 0.86, "mean_phonon_energy_meV": 31, "huang_rhys_factor": 27.7, "classical_barrier_to_nonradiative_capture_eV": 0.49, "emission_peak_if_radiative_eV": 1.3, "emission_width_at_300_K_eV": 0.53}}, "structure": {"cell": {"a": 3.677, "b": 11.139, "c": 5.365}, "sites": [["Ga", "4d", 0, 0.1592, 0], ["S", "2a", 0, 0, 0.2434], ["S", "4d", 0, 0.3337, 0.236]], "relaxed_in": "r²SCAN", "starting_structure": "a calculated one from the Alexandria database"}, "ground_state": {"method": "r²SCAN", "program": "our DFT code", "energy_above_hull_meV_per_atom": 0, "magnetic_order": "none"}, "notes_on_the_results": {"notes": ["Charges from +2 to −2 were calculated, in a supercell of 50 atoms whose images lie 11.1 Å apart. There, at one mean-value k-point, away from Γ, VASP relaxed 19 defect structures with PBEsol, and then, with r²SCAN, the best at each charge that the defect held. A relaxation stops, often at its first step in the second functional, once it is predicted to gain under 4 meV more in the first or 8 meV in the second, and that gain is counted. One that runs out of steps may have up to 50 meV left. The size correction (after Kumagai and Oba) uses a static permittivity of 7.8 to 11.1 by axis. Of two sites it is on the one that is lowest at a charge of 0, by 0.13 eV in PBEsol. Its other charges were started only there, and on another site its levels may differ.", "Aligned by the mean electrostatic potential, HSE06's valence-band top lies 0.43 eV below r²SCAN's, and its conduction-band bottom 0.20 eV above r²SCAN's, whose gap is 1.95 eV with the supercell's settings. Unless it is said below, a deep level stays put while those edges move, so its depth changes by that edge's shift.", "At the level (+1/0) the hole is localised on a pair of S that were 3.63 Å apart. Its energy is taken from the orbital that it empties, in the distorted cell with that orbital filled, since r²SCAN would spread it out, and moves with the valence-band top from r²SCAN to HSE06. The level (0/−2) takes more than one electron at once (negative U), and there the charge −1 lies 0.40 eV higher.", "At a charge of 0, it has 2 Ga at 1.80 Å, where S had 2 Ga at 2.20 Å, and lies 0.6 Å off the site. At a charge of −2, it has 2 Ga at 1.76 to 1.86 Å, where S had 2 Ga at 2.20 Å, and lies 0.8 Å off the site, and one Ga atom has moved 1.6 Å towards the defect's site. At a charge of +1 the defect has the localised hole. It is shared by two S, which close from 3.63 to 3.03 Å and hold 39% of its orbital each.", "At a charge of −2 the defect can capture a hole from the valence-band top, which frees 2.16 eV. The atoms then move, by 7.7 amu^½ Å in mass-weighted distance, and give 0.86 eV to phonons, so the emission peaks at 1.30 eV. Of that relaxation, 0.11 eV is the correction for the cell's size, mostly for the ions' polarisation beyond it. The motion and its forces are only those within the cell. By the forces that set off that motion, the phonons' mean energy is 31 meV, and so the Huang–Rhys factor is 28. That makes the band 0.39 eV wide at half its height in the cold, and 0.53 eV at 300 K. The two states' parabolas cross 0.49 eV up, which is the classical barrier to capture without light. Any error in HSE06's gap passes into these energies. This capture is at the level (−1/−2), 2.16 eV above the valence-band top and 0.43 eV below the conduction-band bottom. That isn't among the levels above, since the state at a charge of −1 misses being stable by 0.40 eV where it comes nearest. In that state, with one unpaired electron and 44% of the atoms' spin on one Ga, it has 2 Ga at 1.78 to 1.81 Å, where S had 2 Ga at 2.20 Å, and lies 0.5 Å off the site, and one Ga atom has moved 1.4 Å off its site. Stiff modes rule the phonons' mean energy, so the Huang–Rhys factor is a lower bound. In our tests in GaN, this method's emission peaks were 0.15 to 0.9 eV too low.", "That near the conduction-band bottom, and at so high a charge, (0/−2) may not lie in the gap at all, given the error of the correction for the cell's size.", "With the Fermi level at the valence-band top, the formation energy is 3.44 eV at a charge of +2. By these runs that charge is never stable, and in a larger cell the defect may not keep it.", "The level (0/−2) lies inside r²SCAN's own conduction band, and would leave the gap if it moved with that edge to HSE06's. An electron that might trap itself beside it wasn't sought. Only the nearest neighbours are listed, so longer bonds may be left out. HSE06 often makes so wide a gap too narrow, by a few tenths of an eV or, in the widest, by over 2 eV, so levels may lie further from one edge or both than is given, and one just inside the true gap may be missed. The edges' error also passes into the formation energies of charged states, and of those with a shallow or localised carrier.", "Another form of this crystal is 3 meV per atom lower, so this one may be unstable to a distortion that this supercell can't hold."]}, "run_times": {"this_property": ["Our DFT code, r²SCAN single point (5 atoms, 72 k-points): 5 s on 4 vCPUs (AMD EPYC).", "Our DFT code, HSE06 single point with band energies (5 atoms, 72 k-points, bands at 2 k-points): 21 s on 16 vCPUs (AMD EPYC).", "Our DFT code, r²SCAN single point with band energies (5 atoms, 243 k-points, bands at 4 k-points): 7 s on 4 vCPUs (AMD EPYC).", "Our DFT code, r²SCAN DFPT Γ-point phonons, permittivity and Born charges with their ground state (5 atoms, 128 k-points, further k-points of its own for the field's response): 19 s on 16 vCPUs (AMD EPYC).", "pydefect, finite-size charge corrections, 25 runs: 2 to 4 s each on 4 vCPUs, summing to 70 s.", "Its runs, timed or not, include those on the perfect crystal, and any on an element, but not those behind its hull of competing phases."]}}